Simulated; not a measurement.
{"formula": "HgCd(SCN)4", "space_group": "I-4", "property": "spin–orbit splittings at the band edges", "method": {"name": "r²SCAN with spin–orbit coupling", "program": "dft", "known_error": "In our tests on 11 semiconductors with no atom heavier than tellurium, r²SCAN's split-off energies were typically 5% under the measured ones (in Carrier and Wei, arXiv:cond-mat/0403409), while its gaps are usually too narrow, and its spin splittings have had only one test against measurement (Sakano et al., arXiv:1205.3005)."}, "notes": ["The bands, and so the gap, were made self-consistent with spin–orbit coupling, with no atom moved.", "Coordinates of k are in the reciprocal axes of the conventional cell.", "The remaining notes are on the crystal's structure and ground state.", "The gap in r²SCAN is typically 20 to 30% too narrow, by our tests."], "values": {"r²SCAN_gap_without_the_coupling_eV": 2.85, "r²SCAN_gap_with_the_coupling_eV": 2.84, "valence_top_at": "near k = (0.25, 0, 0.31)", "conduction_bottom_at": "Γ", "valence_spin_splitting_meV": 7, "conduction_spin_splitting_meV": 0, "conduction_spin_splitting_coefficient_α_eV_Å": "under 0.05"}, "measured": ["Measured: band gap 3.27 eV."], "structure": {"cell": {"a": 11.626, "c": 4.241}, "sites": [["Hg", "2a", 0, 0, 0], ["Cd", "2c", 0, 0.5, 0.25], ["C", "8g", 0.0826, 0.2635, 0.8651], ["N", "8g", 0.0509, 0.3489, 0.98], ["S", "8g", 0.1292, 0.1457, 0.6967]], "relaxed_in": "r²SCAN", "starting_structure": "a calculated one from the Materials Project"}, "ground_state": {"method": "r²SCAN", "program": "dft", "energy_above_hull_meV_per_atom": 306, "magnetic_order": "none"}, "notes_on_the_results": {"notes": ["Without the coupling, neither edge is a threefold level that lies clear of the other bands, so no split-off energy is given.", "Spins at the valence edge: the band's two branches lie 6.9 meV apart. The edge is a valley away from the k-points at which time reversal makes them meet, so it has no linear coefficient.", "Spins at the conduction edge: the band's two branches lie within 1 meV of each other. Near Γ they have no splitting that is linear in k, or one with a coefficient under 0.05 eV Å. The fit gives about 0.007, which is too small to be resolved here."]}, "run_times": {"this_property": ["r²SCAN+SOC single point with band energies (14 atoms, 48 k-points, with a search for the band edges over many further k-points): 25 s on 16 vCPUs (AMD EPYC)."]}}